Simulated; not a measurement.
{"formula": "HfTi3Fe2", "space_group": "P4/mmm", "property": "relaxed structure and formation energy", "method": {"name": "r²SCAN", "program": "dft", "known_error": "On magnetic metals in our tests, it missed measured formation enthalpies by 0.08 eV per atom and volumes by 2% on average. Its competing phases and elements may have used any of our builds. Put on one zero, their energies agreed within 0.13 meV per atom in nine of ten, but about one magnetic run in fifty ended in another state."}, "notes": ["A learned potential took the relaxation's first steps, and DFT finished it. No distortion of lower symmetry was looked for, except any that an order of spins or orbitals brings, so the crystal may be unstable against one.", "The values with spin–orbit coupling rest on a further run, with no atom moved and the spins started along c. All the others leave it out.", "The hull is built from a list of measured and predicted phases of these elements, in the same method. Most of those were relaxed by a learned potential and then loosely by DFT, which in a few left the potential's cell as it was.", "In our tests the cohesive energies of 22 transition metals missed by 0.4 eV per atom on average, and a compound carries its elements' errors in proportion.", "The states at the Fermi level are averaged over about 0.1 eV.", "A label such as Ti1 counts that element's sites, in the structure's order.", "The formation energy is relative to hcp Hf, ω-Ti (lower in r²SCAN than its usual form) and ferromagnetic bcc Fe.", "Our list of phases has no other structure of this formula, so none was compared.", "r²SCAN puts the magnetic metals Cr, Fe and Co too low in energy beside many of their compounds, so one that has been made can seem unstable, most of all where that element is among its competing phases. In our tests, the formation energies of CoSb, Co₂P, Zr₂Co, HfCo₂, FeGe, FeSi and Cr₃Si lay about 0.1 to 0.2 eV per atom above measured ones, but those of Pt's alloys with Cr or Fe (CrPt₃, FePt, FePt₃ and Fe₃Pt) lay about as far below.", "r²SCAN can give a metal moments that are too large, or that the real one lacks, and can choose the wrong order."], "structure": {"cell": {"a": 3.041, "c": 9.98}, "sites": [["Hf", "1a", 0, 0, 0], ["Ti", "1d", 0.5, 0.5, 0.5], ["Ti", "2h", 0.5, 0.5, 0.2104], ["Fe", "2g", 0, 0, 0.3507]], "relaxed_in": "r²SCAN", "before_relaxation": {"source": "a calculated one from the Alexandria database", "space_group": "P4/mmm", "cell": {"a": 2.999, "c": 10.038}, "sites": [["Hf", "1a", 0, 0, 0], ["Ti", "1d", 0.5, 0.5, 0.5], ["Ti", "2h", 0.5, 0.5, 0.2084], ["Fe", "2g", 0, 0, 0.3534]]}}, "values": {"formation_energy_eV_per_atom": -0.089, "energy_above_hull_meV_per_atom": 67, "cohesive_energy_eV_per_atom": 5.05, "band_gap_eV": 0.0, "states_at_fermi_level_per_eV_per_atom": 0.89, "unenhanced_sommerfeld_coefficient_mJ_per_K2_per_mol_of_atoms": 2.09, "density_g_per_cm3": 7.8, "volume_Å3_per_atom": 15.38, "magnetic_order": "ferrimagnetic", "kind_of_order_is_decided_in_this_method": true, "net_moment_μB_per_formula_unit": 0.35, "formation_energy_with_spin_orbit_eV_per_atom": -0.092, "band_gap_with_spin_orbit_eV": 0.0, "states_at_fermi_level_with_spin_orbit_per_eV_per_atom": 0.87, "dimensions_of_bonding": 3, "is_polar": false, "nearest_neighbours_Å": {"Ti–Fe": 2.57, "Hf–Ti": 3.01}, "neighbours": {"Hf": "8 Ti at 3.01 Å and 4 Hf at 3.04 Å [cuboctahedron]", "Ti1": "8 Fe at 2.62 Å and 6 Ti (2 at 2.89 and 4 at 3.04 Å)", "Ti2": "4 Fe at 2.57 Å, 5 Ti (1 at 2.89 and 4 at 3.04 Å) and 4 Hf at 3.01 Å", "Fe": "8 Ti (4 at 2.57 and 4 at 2.62 Å) and 5 Fe (1 at 2.98 and 4 at 3.04 Å)"}, "shortest_distances_of_other_pairs_Å": {"Hf–Fe": 3.5}, "lowest_mixture_of_other_formulas": [{"formula": "TiFe", "space_group": "Pm-3m", "share_of_atoms": 0.667, "formation_energy_eV_per_atom": -0.228, "structure_is_from": "the Materials Project"}, {"formula": "HfTi2", "space_group": "P6/mmm", "share_of_atoms": 0.25, "formation_energy_eV_per_atom": -0.017, "structure_is_from": "OQMD"}, {"formula": "Hf", "share_of_atoms": 0.083}], "energy_above_that_mixture_meV_per_atom": 67}, "run_times": {"relaxation_and_ground_state": ["The learned potential PET-OMat, first guess at the structure, which DFT may not use (6 atoms): 8 s on 4 vCPUs (Intel Xeon).", "r²SCAN single point, 5 runs (spin-polarised): from 25 s (6 atoms, 432 k-points, light settings) to 1.9 min (12 atoms, 256 k-points, light settings) on 4 vCPUs, summing to 5.2 min.", "r²SCAN relaxation, 3 runs (spin-polarised): from 11 s (6 atoms, 486 k-points, 6 steps) to 24 s (12 atoms, 196 k-points, 7 steps) on 16 vCPUs (AMD EPYC), summing to 54 s.", "r²SCAN relaxation (6 atoms, 392 k-points, 5 steps): 21 s on 4 vCPUs (Intel Xeon).", "r²SCAN single point, 14 runs: from 8 s (6 atoms, 486 k-points, light settings) to 36 s (12 atoms, 200 k-points, spin-polarised, light settings) on 4 vCPUs, summing to 4.8 min.", "r²SCAN single point, 7 runs (12 atoms, spin-polarised, light settings): from 14 s to 20 s (both of those: 256 k-points) on 16 vCPUs (AMD EPYC), summing to 1.9 min.", "r²SCAN single point with band energies (6 atoms, 972 k-points, bands at 234 k-points, spin-polarised): 15 s on 16 vCPUs (AMD EPYC).", "r²SCAN single point with density of states (6 atoms, 200 k-points, 1,600-point k-mesh for the density of states, spin-polarised): 25 s on 4 vCPUs (Intel Xeon).", "r²SCAN+SOC single point with density of states (6 atoms, 200 k-points, 1,600-point k-mesh for the density of states): 31 s on 16 vCPUs (Intel Xeon).", "Together these used 1.7 vCPU-hours."]}}